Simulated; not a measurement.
{"formula": "SrNiCo2F8", "space_group": "P2/m", "property": "magnetic ground state among collinear orders", "method": {"name": "r²SCAN+U (U = 2.4 eV on Ni and 2.3 eV on Co)", "program": "dft", "known_error": "On oxides and halides with a U in our tests, it told rightly whether a magnet has a net moment or is an antiferromagnet in 158 of 184, missed measured ordered moments by 0.3 μB on average, and gave an order to 10 of 11 that really have none. Its competing phases and elements may have used any of our builds. Put on one zero, their energies agreed within 0.13 meV per atom in nine of ten, but about one magnetic run in fifty ended in another state."}, "notes": ["The moments are spins alone, and a site's is that within a sphere whose radius is about 0.4 of its atom's shortest bond.", "In our tests on five chlorides and bromides, the gap in r²SCAN with a U was up to 1.5 eV too narrow. We have tested no fluoride, whose gap may be several eV too narrow."], "caution": "Some of these results are doubtful; see the notes after them.", "values": {"magnetic_order": "antiferromagnetic", "kind_of_order_is_decided_in_this_method": true, "net_moment_μB_per_formula_unit": 0.0, "site_moments_μB": {"Ni": [1.75, -1.75], "Co": [2.63, -2.63]}, "list_of_orders": [{"order": "the ground state's order (spins opposed in none of the Co–Co pairs at 3.13 Å, all at 3.53 Å, all of the Co–Ni pairs at 3.73 Å, all at 3.82 Å and none of the Ni–Ni pairs at 4.81 Å)", "energy_meV_per_magnetic_atom": -20}, {"order": "Co opposed to Ni (spins opposed in none of the Co–Co pairs at 3.13 Å, none at 3.53 Å, all of the Co–Ni pairs at 3.73 Å, all at 3.82 Å and none of the Ni–Ni pairs at 4.81 Å)", "energy_meV_per_magnetic_atom": -18.2}, {"order": "spins opposed in none of the Co–Co pairs at 3.13 Å, all at 3.53 Å, all of the Co–Ni pairs at 3.73 Å, none at 3.82 Å and all of the Ni–Ni pairs at 4.81 Å", "energy_meV_per_magnetic_atom": -12.2}, {"order": "spins opposed in all of the Co–Co pairs at 3.13 Å, all at 3.53 Å, half of the Co–Ni pairs at 3.73 Å, half at 3.82 Å and none of the Ni–Ni pairs at 4.81 Å", "energy_meV_per_magnetic_atom": -10.8}, {"order": "parallel spins", "energy_meV_per_magnetic_atom": 0}]}, "structure": {"cell": {"a": 4.815, "b": 6.652, "c": 4.904, "beta": 91.54}, "sites": [["Sr", "1a", 0, 0, 0], ["Ni", "1b", 0, 0.5, 0], ["Co", "2l", 0.5, 0.265, 0.5], ["F", "2m", 0.3735, 0, 0.7046], ["F", "2n", 0.3181, 0.5, 0.7177], ["F", "4o", 0.1829, 0.2856, 0.229]], "relaxed_in": "r²SCAN+U (U = 2.4 eV on Ni and 2.3 eV on Co)", "starting_structure": "a calculated one from the Alexandria database"}, "ground_state": {"method": "r²SCAN+U", "program": "dft", "energy_above_hull_meV_per_atom": 75}, "notes_on_the_results": {"notes": ["By their coarse meshes of k-points, the list's energies can be several meV off.", "Spins are parallel out to 3.13 Å, and opposed in all of the Co–Co pairs at 3.53 Å and in all of the Co–Ni pairs at 3.73 Å. The spins form alternating (010) layers, 1.6 to 3.5 Å apart.", "This is the lowest state found from 18 collinear starts. The list's distances and energies, per Ni or Co atom, are from rougher runs with fewer k-points, on the structure relaxed from parallel spins. With the full k-points, and relaxed only where that promised a gain, this state lies 20 meV per Ni or Co atom below parallel spins. Relaxing this order promised next to no gain, so its structure is the one to which the parallel start relaxed. The list leaves out further states, from −11.8 up.", "The electrons with a U may settle in several states, and this is the lowest that a search found in this cell."]}}